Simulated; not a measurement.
{"film": "PtSi", "face": "PtSi(011)", "precursor": "Pt(CH2CHCH2)2", "co_reactants": ["SiH2Cl2"], "about": "A calculated cycle of thermal atomic layer deposition (ALD), in growth on one face of the film itself, so it says nothing of nucleation on another material. Its values are calculated, and use a measurement only where they say so. The precursor and the process may never have been tried, and volatility wasn't calculated. * marks an adsorbed species, (g) a gas and (s) a solid. Formulas show which atoms are joined, and no multiple bonds.", "caveat": "In rev-vdW-DF2's tests of this slab with Cl, CO and an adatom, a finer k-mesh than the energies' moved an energy of adsorption by up to 0.02 eV (1.4%), and more held layers by 0.11 eV (9.7%), where the percentages are of those energies' mean size.", "series": ["Thermal ALD on PtSi(011) with SiH2Cl2, in which the metal's precursor changes", "Thermal ALD on PtSi(011) from Pt(CH2CHCH2)2, in which the co-reactant changes", "Thermal ALD from Pt(CH2CHCH2)2 and SiH2Cl2, in which the film or its face changes"], "conditions": "Pt(CH2CHCH2)2 at 10 Pa for 2 s, then SiH2Cl2 at 100 Pa for 10 s, each followed by 5 s in vacuum.", "method": {"slab": "The slab was cut from the crystal at rev-vdW-DF2's lattice (a = 5.657, b = 3.626, c = 5.967 Å), and is 8.2 Å thick, with its lowest 50% of atoms held and Si outermost. In rev-vdW-DF2 it had the lowest surface energy of 37 endings of 9 low-index faces that aren't polar, each in its smallest cell, at chemical potentials midway between those of the film's equilibria with its two neighbouring solids.", "dft": "Plane-wave PAW DFT in our DFT code. Each adsorbed fragment and each step was calculated alone on a slab about 11 to 14 Å wide. Learned potentials proposed poses and paths, and rev-vdW-DF2 gave the structures and the adsorbates' harmonic vibrations. r²SCAN+rVV10, optB88-vdW and RPBE are single points on those. optB88-vdW is close kin to rev-vdW-DF2, so their agreement shows little. RPBE has no dispersion, and can leave a molecule unbound on those structures, which acts as a false barrier to its landing, so its kinetics means little for bulky precursors.", "network": "The steps were listed by rule: the loss of each ligand, the scissions of small fragments, chosen transfers of H and of ligands, and the ways to volatile products. A step outside that list may be faster. A metal complex or silane that any of our cycles doses is taken only in the pose in which it lands, even where a step makes it on the face. Some have a form that is lower by 0.2 to about 2 eV, so such a step can be far too slow. A larger ligand breaks down only by the one or two routes that a rough search with the learned potential PET-MAD found easiest, and takes H in one order. That choice matters: for one Ru precursor, adding other cycles' carbon fragments cut the growth 7 to 600 times, and the precursor's own deposition thousands of times.", "rates": "Harmonic transition-state theory, on the adsorbates' own modes less a saddle's lowest, with those under 50 cm⁻¹ raised to that, and ideal gases with their full entropy. There's no tunnelling, and equivalent paths count once. Diffusion and a molecule's landing in its adsorbed state are assumed to have no barrier. An atom joins or leaves a solid, with no barrier, as a bare adatom. On a flat face a lone one usually lies well above the solid, so the last ligand may leave more easily at a real step or island. A metal atom can also do so with one of the face's O, as at a kink, and in a further run with one halogen. Either can give etching, which may or may not be real. Where DFT's layers of a compound film's own elements, or of Al or Zn, gather into islands, atoms also pass straight between those and the solids, which can speed etching as well as growth, though a step's values are a lone adatom's. Other atoms first have to leave theirs.", "simulation": "Our own mean-field rate equations, with 15 sites a nm² and nothing fitted to measurements, ran from the clean face for up to 100 cycles. Residues can go on building up for thousands, so even a growth that isn't marked as still changing may later fall, or stop. By-products never return, one with a metal, Si or B but no C or H leaves no faster than its vapour pressure in that functional allows (where it isn't also a reactant, and the calculated solids and 100 Pa of O2 can make it up; RPBE's is often many powers of ten above the others', and can give false etching), and the face keeps its structure. In a cycle, residues stay on top and block the face, and a solid that their chemical potentials favour is only noted. The precursor was also run by itself, on the steps that all its cycles on this face share, and once more with its metal's carbides, nitrides, oxides and phosphides free to grow and one atomic layer of the film within reach. Any carbon of its own can also become graphite, with no barrier, in a third such run, and in no other. In those three its own O, and its N except on a nitride, are crowded as its other fragments are. No other solid has a surface of its own, so the model can miss the growth of an oxide that ends a real window. The cycles ended sooner only where they repeated exactly, or were very slow to integrate. Any others are marked as still changing if their deposit varied by over 5% plus 0.005 atoms a nm² in the last 30, unless they swing. A swing's mean can depend on the time steps. The metal and each calculated compound of the film's two elements can grow, with no barrier to nucleation or to mixing, though a bare metal atom reaches a compound only through its pure solid, and one atomic layer of the earlier film can react in each cycle, or in the whole of a reactant's run by itself. Many windows rest on that depth. Pt2Si3 is left out, as it's unstable to PtSi and Si at 300 °C in all four functionals. Si or B that nothing takes up stays adsorbed, so its dose limits itself by assumption. Bare foreign adatoms that are under 1e-20 a site name no solid, unless the face also holds islands of them, or bare carbon chains. A gas whose solids weren't calculated is assumed to have another halide's vapour pressure: PtCl2 takes PtI2's. In rev-vdW-DF2 at 300 °C, 37 pairs of one metal's like chlorides, bromides and iodides, of which at least one was under 100 Pa, differed by a mean 0.8 powers of ten (6% of the free energy of vaporisation), and Mo's and Rh's fluorides by up to 4.", "crowding": "A fragment's binding weakens as in DFT's layers of it, or of one with the same two or more atoms other than H, and steeply beyond the densest, which a small cell can make too sharp for a large ligand. Any other, and NH3, is raised by the layer's spreading pressure times its van der Waals footprint, and if it's volatile by at most its binding. Any attraction in DFT's layers is left out, unless single atoms gather into islands. A gas with a calculated vapour pressure counts as volatile above 1e-4 Pa, a sharp switch that can itself start or stop the growth. Only this cycle's own layers lend their curves, so another cycle on this face may crowd the same fragment differently. A molecule that may lie on top of the layer takes almost no room, so one that evaporates slowly can pile up past a layer. A metal complex's saddle is raised as its reactants are, and any other by the mean of its two sides. There are no hydrogen bonds between unlike species, so NH3 and H2O are hindered too much. In 5678 of our rev-vdW-DF2 calculations of a fragment or a saddle in a layer of another, made after this rule was chosen, the mean rise was 0.52 eV, and 0.80 eV by this rule, whose mean error was 0.50 eV (77% of the rises' mean size). 40% of those layers were of O, CO, Cl or F, and 75% on pure metals. A full layer can jam, since a step's products need their whole size in it, which can give a false lack of growth. Growth can be very sensitive to those sizes: making one residue 7% smaller cut one cycle's a hundredfold, and giving fragments that differ only in H their own sizes, in place of one, moved some onsets by over 200 K, in several functionals alike. The model also assumes that H crowds only H, that bare metal atoms crowd only each other, that a co-reactant's own O, N, halogen, Si, B, Al or Zn species crowd only each other (but for O beside a halide or oxide precursor), and that all the rest crowd each other. In DFT's layers those groups do crowd each other. The assumption stands in for a real layer's defects and for reactions on top of it, so the groups' amounts can add up to more than a real face holds. One further run has a single group. Where a layer was calculated in two cells, and its lone fragment binds more strongly in the wider one than in the narrower, that gain is left out, as is any smaller repulsion."}, "checks_against_measurements": ["This model missed our pass mark against published processes (70% of each outcome right, and temperatures within 50 K, better than guessing their median and 75% in order). So did an earlier version, whose cases guided its changes. It ran at its own doses, on flat faces, and is fitted to no case, but wasn't built blind to any. Growth counted, self-limited or not, at any temperature that the paper tried, unless one foreign solid stayed favoured. The figures are rev-vdW-DF2's. Its new cases are too few for a pass. Of 6 processes that grew the metal, it grew it in 3, but all of those are just old cases with one more dose. In 6 that grew an oxide or a nitride, it grew no metal, but nothing else either. For 7 precursors, its temperatures of decomposition were a mean 219 K from the published ones (42% of the absolute temperature; +162 K with its sign), or 120 K (23%; +40 K) if their carbon can become graphite, against 85 K for guessing their median. Many of the published ones are only upper bounds, and one is disputed. On the old cases, which are no test of the changes, it grew the metal in 19 of the 24 that did (RPBE in 4, and rev-vdW-DF2 in 2 if every adsorbate crowds every other), and wrongly in 3 of the 11 that didn't. It was off by 78 K (16%; +58 K) in 18 lowest reported temperatures of growth, against 47 K for guessing, and by 267 K (50%; +255 K) in 8 of decomposition, or 126 K (24%; +37 K) with graphite, against 86 K. Temperatures outside 50 to 650 °C count as those ends, and without graphite 9 of the 15 precursors didn't decompose below 650 °C. Most of the processes that grew the metal burn the ligands of Ru, Rh or Ir, and none confirms the model's growth from a chloride, or of a silicide or an aluminide.", "Against the tabulated enthalpies of 26 whole reactions of 12 precursors (halides, carbonyls and RuO₄), for each molecule of precursor, the mean absolute error was 1.57 eV (47% of the mean size) in rev-vdW-DF2, 1.59 (47%) in r²SCAN+rVV10, 1.94 (57%) in optB88-vdW and 1.76 (52%) in RPBE. Every one was too far uphill in every method, so the methods' spread doesn't show this error. VASP repeated three of them in all but RPBE, and was a further 0.05 to 0.36 eV uphill (2% to 13% of the error). In rev-vdW-DF2, 93 differences between them of over 0.3 eV (5.1 on average) were 15% off, and 95% had the right sign. So rev-vdW-DF2 missed our pass mark (0.5 eV and 15%). For 3 that burn two precursors' ligands, the mean absolute error was 5.53 eV (8.9% of the mean size) in rev-vdW-DF2, 4.46 (7.1%) in r²SCAN+rVV10, 5.67 (9.1%) in optB88-vdW and 4.88 (7.8%) in RPBE. So rev-vdW-DF2 missed our pass mark (the same).", "Against 15 barriers of small molecules on Ru, Rh, Ir and NiAl, derived from measurements (three are those of functionals that match molecular beams, one of them RPBE), the mean absolute error was 0.41 eV (46% of the mean size) in rev-vdW-DF2, 0.50 (55%) in r²SCAN+rVV10, 0.35 (39%) in optB88-vdW and 0.16 (18%) in RPBE. On average rev-vdW-DF2 put the 7 from the gas 0.56 eV (77%) too low, the 5 splittings on the surface 0.29 eV (31%) too low and the 3 recombinations 0.28 eV (22%) too high. In rev-vdW-DF2, 29 differences between them of over 0.2 eV (0.87 on average) were 58% off, and 86% had the right sign. So rev-vdW-DF2 missed our pass mark (0.2 eV and 25%, with differences under 50% off and 85% right in sign). RPBE met it. Trends between faces are barely tested. No measured case had a halogen, a precursor or a large ligand, or was on Mo or a silicide.", "Against 9 binding energies of H, O and small molecules on Ru, Rh and Ir, derived from measurements, the mean absolute error was 0.33 eV (29% of the mean size) in rev-vdW-DF2, 0.49 (43%) in r²SCAN+rVV10, 0.33 (29%) in optB88-vdW and 0.29 (25%) in RPBE. In rev-vdW-DF2, all of them were too strong. RPBE's error is mostly that of NH₃ and two alkanes, which it binds too weakly or not at all. In rev-vdW-DF2, 7 differences between them of over 0.2 eV (0.61 on average) were 25% off, and 100% had the right sign. So rev-vdW-DF2 missed our pass mark (0.2 eV and 25%, with differences under 50% off and 85% right in sign). Trends between faces are barely tested. No measured case had a halogen, a precursor or a large ligand, or was on Mo or a compound."], "this_network": {"fragments": 56, "steps": {"with a saddle": 76, "with no saddle on their lowest proposed path": 3, "with an estimated top": 1, "dropped, since a fragment of theirs falls apart by itself": 1}, "layers": 13}, "how_steps_are_given": "Each functional's list is the reaction energy and the barrier (electronic, in eV), and log10 of the rate constant per second at 200, 300 and 400 °C. All are for the bare face, and count from reactants that lie apart, so crowding changes them. A rate is the constant times each reactant's coverage, and a landing's is for one site at its dose's pressure. The bonds and the prefactor are rev-vdW-DF2's, and the prefactor goes with the electronic barrier at 300 °C. The lists of fastest steps rank only scissions, chosen transfers and desorption, and not additions or most other reverse steps, which may be faster.", "cycle": {"simulation": "rev-vdW-DF2's at 425 °C", "outcome": "self-limited growth, off the film's composition, with solid C favoured", "its last cycle's balance for each Pt atom, to two figures, without traces but with side reactions, which an endless supply of gas can make huge": "0.023 Pt2Si(s) + Pt(CH2CHCH2)2(g) + 0.23 SiH2Cl2(g) → 0.24 Pt3Si(s) + 0.33 Pt(s) + 0.57 CH3CHCH2(g) + 0.69 C2H4(g) + 1.4 C2H2(g) + 0.45 H2(g) + 0.43 HCl(g)", "route": "One closed route along that cycle's net flows, for one unit of Pt3Si. Others run beside it, so its net reaction needn't be the balance.", "net": {"reaction": "3 Pt(CH2CHCH2)2(g) + SiH2Cl2(g) → Pt3Si(s) + 3 CH3CHCH2(g) + 3/2 C2H4(g) + 3 C2H2(g) + 2 HCl(g)", "electronic energy, and free energy at 200, 300 and 400 °C with each gas at 1 bar, in eV": {"rev-vdW-DF2": [2.14, -2.48, -3.37, -4.25], "r²SCAN+rVV10": [2.42, -2.2, -3.09, -3.97], "optB88-vdW": [2.06, -2.55, -3.44, -4.33], "RPBE": [2.42, -2.2, -3.08, -3.97]}, "agreement": "The functionals agree on the sign at 300 °C, where they differ by up to 0.36 eV, or 11% of its mean size.", "by_other_methods": {"about": "Enthalpy at 298 K, partly from measurement. The gases and the solid's free atoms are in each method, in Gaussians, with rev-vdW-DF2's vibrations. The atoms condense by their elements' measured enthalpies of sublimation (CRC Handbook, 2000), and a compound forms from its elements in rev-vdW-DF2. It has no spin–orbit coupling, whose lowering of a heavy atom would put deposition further downhill. No rate or simulation uses it. Against the tabulated enthalpies of 12 reductions of gaseous halides and oxides by H₂, the mean absolute error was 0.46 eV (20% of the mean size) in ωB97M-V, 0.55 (23%) in ωB97M(2) and 0.35 (15%) in CCSD(T). So ωB97M-V missed our pass mark (0.5 eV and 15%). On the 26 reactions by which the slabs' methods were checked, the mean absolute error was 0.72 eV (21% of the mean size) in ωB97M-V, 0.85 (25%) in ωB97M(2) and 0.32 (9.4%) in CCSD(T). On the 3 that burn ligands, the mean absolute error was 1.68 eV (2.7% of the mean size) in ωB97M-V, 1.68 (2.7%) in ωB97M(2) and 0.32 (2.1%) in CCSD(T) (on the 1 that gave a value). No scored case had Rh or Ir.", "enthalpy_at_25_°C_eV": {"CCSD(T)": 0.78, "ωB97M-V": 0.18, "ωB97M(2)": 1.46}}}, "doses": [{"dose": "Pt(CH2CHCH2)2", "sum": "Pt2Si(s) + 3 Pt(CH2CHCH2)2(g) → Pt3Si(s) + 2 Pt* + 3 CH3CHCH2(g) + 3 CH2CHCH*", "steps": [{"step": "Pt(CH2CHCH2)2(g) → Pt(CH2CHCH2)2*", "times": "3", "rev-vdW-DF2": [-3.88, 0.0, 3.7, 3.6, 3.6], "r²SCAN+rVV10": [-4.45, 0.0, 3.7, 3.6, 3.6], "optB88-vdW": [-3.94, 0.0, 3.7, 3.6, 3.6], "RPBE": [-2.41, 0.0, 3.7, 3.6, 3.6]}, {"step": "Pt(CH2CHCH2)2* → Pt(CH2CHCH2)(CH2CHCH)* + H*", "times": "3", "rev-vdW-DF2": [-0.28, 0.97, 3.6, 5.2, 6.3], "r²SCAN+rVV10": [-0.48, 1.0, 3.3, 4.9, 6.0], "optB88-vdW": [-0.22, 1.03, 3.0, 4.6, 5.8], "RPBE": [-0.2, 0.95, 3.9, 5.4, 6.4], "bonds_at_the_saddle": "C–H 1.72 Å", "log10_prefactor": 13.7}, {"step": "Pt(CH2CHCH2)(CH2CHCH)* → Pt(CH2CHCH2)* + CH2CHCH*", "times": "3", "rev-vdW-DF2": [-0.19, 0.36, 9.1, 9.8, 10.2], "r²SCAN+rVV10": [-0.26, 0.44, 8.3, 9.1, 9.7], "optB88-vdW": [-0.2, 0.37, 9.1, 9.8, 10.2], "RPBE": [-0.34, 0.44, 8.3, 9.1, 9.7], "bonds_at_the_saddle": "Pt–C 2.47 Å", "log10_prefactor": 13.0}, {"step": "Pt(CH2CHCH2)* → Pt* + CH2CHCH2*", "times": "3", "rev-vdW-DF2": [0.33, 0.5, 7.4, 8.3, 8.9], "r²SCAN+rVV10": [0.31, 0.51, 7.2, 8.1, 8.7], "optB88-vdW": [0.36, 0.52, 7.2, 8.1, 8.7], "RPBE": [0.4, 0.54, 6.9, 7.9, 8.5], "bonds_at_the_saddle": "Pt–C 2.71 Å", "log10_prefactor": 12.6}, {"step": "CH2CHCH2* + H* → CH3CHCH2*", "times": "3", "note": "Its lowest proposed path had no saddle. Any further barrier is the height of a pose on that path over the lowest one.", "rev-vdW-DF2": [0.04, 1.15, 1.0, 3.2, 4.7], "r²SCAN+rVV10": [0.19, 1.4, -1.7, 1.0, 2.8], "optB88-vdW": [-0.03, 1.09, 1.6, 3.6, 5.1], "RPBE": [-0.14, 0.97, 2.9, 4.8, 6.1], "log10_prefactor": 13.2}, {"step": "CH3CHCH2* → CH3CHCH2(g)", "times": "3", "rev-vdW-DF2": [1.72, 1.72, 0.3, 3.3, 5.4], "r²SCAN+rVV10": [2.05, 2.05, -3.2, 0.4, 3.0], "optB88-vdW": [1.71, 1.71, 0.4, 3.5, 5.6], "RPBE": [1.1, 1.1, 7.0, 8.9, 10.2], "log10_prefactor": 18.5}, {"step": "3 Pt2Si(s) → 2 Pt3Si(s) + Si*", "times": "1/3", "reaction_energy_eV": {"rev-vdW-DF2": 2.32, "r²SCAN+rVV10": 2.77, "optB88-vdW": 2.38, "RPBE": 2.58}}, {"step": "Pt* → Pt(s)", "reaction_energy_eV": {"rev-vdW-DF2": -0.51, "r²SCAN+rVV10": -0.51, "optB88-vdW": -0.49, "RPBE": -0.42}}, {"step": "3 Pt(s) + Si* → Pt3Si(s)", "times": "1/3", "reaction_energy_eV": {"rev-vdW-DF2": -2.25, "r²SCAN+rVV10": -2.33, "optB88-vdW": -2.21, "RPBE": -2.26}}]}, {"dose": "SiH2Cl2", "sum": "2 Pt* + SiH2Cl2(g) + 3 CH2CHCH* → Pt2Si(s) + 3/2 C2H4(g) + 3 C2H2(g) + 2 HCl(g)", "steps": [{"step": "SiH2Cl2(g) → SiH2Cl2*", "rev-vdW-DF2": [-0.36, 0.0, 4.9, 4.9, 4.8], "r²SCAN+rVV10": [-0.4, 0.0, 4.9, 4.9, 4.8], "optB88-vdW": [-0.46, 0.0, 4.9, 4.9, 4.8], "RPBE": [0.22, 0.22, -0.7, 0.0, 0.5]}, {"step": "SiH2Cl2* → SiHCl2* + H*", "rev-vdW-DF2": [-1.32, 0.33, 9.2, 9.7, 10.1], "r²SCAN+rVV10": [-1.6, 0.31, 9.5, 9.9, 10.2], "optB88-vdW": [-1.26, 0.4, 8.5, 9.1, 9.5], "RPBE": [-1.31, 0.34, 9.1, 9.6, 10.0], "bonds_at_the_saddle": "Si–H 1.62 Å", "log10_prefactor": 12.6}, {"step": "CH2CHCH* → CH2CHC* + H*", "times": "3", "rev-vdW-DF2": [1.07, 2.17, -9.1, -5.2, -2.5], "r²SCAN+rVV10": [1.02, 2.29, -10.3, -6.2, -3.4], "optB88-vdW": [1.13, 2.27, -10.1, -6.1, -3.3], "RPBE": [1.17, 2.38, -11.2, -7.0, -4.0], "bonds_at_the_saddle": "C–H 1.79 Å", "log10_prefactor": 13.9}, {"step": "SiHCl2* → SiHCl* + Cl*", "note": "Its lowest proposed path had no saddle. Any further barrier is the height of a pose on that path over the lowest one.", "rev-vdW-DF2": [-0.33, 0.27, 10.1, 10.7, 11.1], "r²SCAN+rVV10": [-0.33, 0.37, 9.1, 9.9, 10.4], "optB88-vdW": [-0.28, 0.34, 9.4, 10.1, 10.6], "RPBE": [-0.2, 0.57, 7.0, 8.1, 8.9], "log10_prefactor": 13.1}, {"step": "CH2CHC* → CHC* + CH2*", "times": "3", "rev-vdW-DF2": [0.76, 1.56, -1.4, 1.4, 3.4], "r²SCAN+rVV10": [0.75, 1.6, -1.9, 1.0, 3.0], "optB88-vdW": [0.65, 1.42, 0.0, 2.6, 4.4], "RPBE": [0.62, 1.44, -0.2, 2.4, 4.2], "bonds_at_the_saddle": "C–C 2.35 Å", "log10_prefactor": 15.1}, {"step": "SiHCl* → SiCl* + H*", "rev-vdW-DF2": [-0.47, 0.46, 8.9, 9.7, 10.3], "r²SCAN+rVV10": [-0.59, 0.41, 9.5, 10.2, 10.7], "optB88-vdW": [-0.42, 0.52, 8.3, 9.2, 9.8], "RPBE": [-0.47, 0.47, 8.9, 9.7, 10.2], "bonds_at_the_saddle": "Si–H 1.96 Å", "log10_prefactor": 13.8}, {"step": "SiCl* → Cl* + Si*", "rev-vdW-DF2": [-0.25, 0.35, 8.9, 9.5, 10.0], "r²SCAN+rVV10": [-0.47, 0.43, 8.0, 8.8, 9.3], "optB88-vdW": [-0.22, 0.36, 8.8, 9.4, 9.9], "RPBE": [-0.34, 0.45, 7.8, 8.6, 9.2], "bonds_at_the_saddle": "Si–Cl 2.35 Å", "log10_prefactor": 12.6}, {"step": "CHC* + H* → C2H2*", "times": "3", "rev-vdW-DF2": [-0.66, 1.56, -2.9, -0.1, 1.8], "r²SCAN+rVV10": [-0.61, 1.77, -5.2, -2.0, 0.2], "optB88-vdW": [-0.59, 1.62, -3.5, -0.7, 1.3], "RPBE": [-0.55, 1.6, -3.3, -0.5, 1.5], "bonds_at_the_saddle": "C–H 1.37 Å", "log10_prefactor": 13.5}, {"step": "C2H2* → C2H2(g)", "times": "3", "rev-vdW-DF2": [2.28, 2.28, -6.7, -2.6, 0.3], "r²SCAN+rVV10": [2.59, 2.59, -10.0, -5.3, -2.1], "optB88-vdW": [2.25, 2.25, -6.4, -2.3, 0.5], "RPBE": [1.87, 1.87, -2.3, 1.0, 3.3], "log10_prefactor": 17.5}, {"step": "2 CH2* → C2H4*", "times": "3/2", "rev-vdW-DF2": [-1.33, 0.98, 4.3, 6.1, 7.3], "r²SCAN+rVV10": [-1.36, 1.03, 3.7, 5.6, 6.9], "optB88-vdW": [-1.36, 0.9, 5.1, 6.7, 7.9], "RPBE": [-1.52, 0.82, 5.9, 7.4, 8.4], "bonds_at_the_saddle": "C–C 2.93 Å", "log10_prefactor": 14.6}, {"step": "C2H4* → C2H4(g)", "times": "3/2", "rev-vdW-DF2": [1.8, 1.8, -1.3, 1.9, 4.1], "r²SCAN+rVV10": [2.14, 2.14, -4.9, -1.1, 1.6], "optB88-vdW": [1.76, 1.76, -0.9, 2.2, 4.4], "RPBE": [1.32, 1.32, 3.8, 6.1, 7.7], "log10_prefactor": 17.7}, {"step": "Cl* + H* → HCl*", "times": "2", "rev-vdW-DF2": [1.94, 2.08, -8.4, -4.6, -2.0], "r²SCAN+rVV10": [2.29, 2.4, -11.8, -7.4, -4.4], "optB88-vdW": [1.94, 2.12, -8.8, -5.0, -2.3], "RPBE": [1.93, 2.08, -8.4, -4.6, -2.0], "bonds_at_the_saddle": "Cl–H 1.43 Å", "log10_prefactor": 13.7}, {"step": "HCl* → HCl(g)", "times": "2", "rev-vdW-DF2": [0.24, 0.24, 11.8, 12.1, 12.3], "r²SCAN+rVV10": [0.26, 0.26, 11.6, 11.9, 12.1], "optB88-vdW": [0.28, 0.28, 11.3, 11.7, 12.0], "RPBE": [-0.05, 0.0, 13.0, 13.1, 13.1], "log10_prefactor": 14.2}, {"step": "Pt* → Pt(s)", "times": "2", "values": "as above"}, {"step": "2 Pt(s) + Si* → Pt2Si(s)", "reaction_energy_eV": {"rev-vdW-DF2": -2.28, "r²SCAN+rVV10": -2.48, "optB88-vdW": -2.27, "RPBE": -2.37}}]}]}, "competing_reactions": {"fastest_steps_of_each_reactant_and_ligand": {"Pt(CH2CHCH2)2*": [{"step": "Pt(CH2CHCH2)2* → Pt(CH2CHCH2)* + CH2CHCH2*", "rev-vdW-DF2": [-0.12, 0.56, 7.4, 8.4, 9.1], "r²SCAN+rVV10": [-0.24, 0.57, 7.3, 8.3, 9.0], "optB88-vdW": [0.02, 0.51, 7.9, 8.8, 9.5], "RPBE": [0.0, 0.4, 9.1, 9.9, 10.4], "bonds_at_the_saddle": "Pt–C 3.05 Å", "log10_prefactor": 13.3}, {"step": "Pt(CH2CHCH2)2* → Pt(CH2CHCH2)(CH2CHCH)* + H*", "values": "as above"}, {"step": "Pt(CH2CHCH2)2* + H* → Pt(CH2CHCH2)* + CH3CHCH2*", "note": "Its top is the highest of several saddles.", "rev-vdW-DF2": [-0.08, -6.2, -2.9, -0.6], "r²SCAN+rVV10": [-0.05, 2.05, -8.1, -4.5, -1.9], "optB88-vdW": [-0.01, 1.9, -6.5, -3.1, -0.8], "RPBE": [-0.14, 1.94, -6.9, -3.5, -1.0], "bonds_at_the_saddle": "Pt–C 2.31 Å, C–H 1.50 Å", "log10_prefactor": 13.6}, {"step": "Pt(CH2CHCH2)2* → Pt(CH2CHCH2)2(g)", "rev-vdW-DF2": [3.88, 3.88, -22.7, -15.7, -10.8], "r²SCAN+rVV10": [4.45, 4.45, -28.8, -20.7, -15.0], "optB88-vdW": [3.94, 3.94, -23.3, -16.2, -11.2], "RPBE": [2.41, 2.41, -7.1, -2.8, 0.2], "log10_prefactor": 18.4}], "SiH2Cl2*": [{"step": "SiH2Cl2* → SiH2Cl2(g)", "rev-vdW-DF2": [0.36, 0.36, 12.4, 12.9, 13.1], "r²SCAN+rVV10": [0.4, 0.4, 11.9, 12.5, 12.8], "optB88-vdW": [0.46, 0.46, 11.3, 12.0, 12.4], "RPBE": [-0.22, 0.0, 13.0, 13.1, 13.1], "log10_prefactor": 16.0}, {"step": "SiH2Cl2* → SiHCl2* + H*", "values": "as above"}, {"step": "SiH2Cl2* → SiH2Cl* + Cl*", "rev-vdW-DF2": [-1.33, 0.43, 7.9, 8.7, 9.2], "r²SCAN+rVV10": [-1.58, 0.42, 8.1, 8.8, 9.3], "optB88-vdW": [-1.27, 0.52, 6.9, 7.8, 8.5], "RPBE": [-1.34, 0.67, 5.4, 6.6, 7.4], "bonds_at_the_saddle": "Cl–Si 2.43 Å", "log10_prefactor": 12.4}], "CH2CHCH2*": [{"step": "CH2CHCH2* → CH2CHCH* + H*", "rev-vdW-DF2": [-0.36, 1.1, 3.0, 4.8, 6.1], "r²SCAN+rVV10": [-0.49, 1.17, 2.3, 4.2, 5.6], "optB88-vdW": [-0.44, 1.1, 3.1, 4.9, 6.1], "RPBE": [-0.53, 1.05, 3.6, 5.3, 6.5], "bonds_at_the_saddle": "C–H 1.41 Å", "log10_prefactor": 14.5}, {"step": "CH2CHCH2* → CH2CH* + CH2*", "rev-vdW-DF2": [0.85, 2.09, -7.3, -3.5, -0.8], "r²SCAN+rVV10": [0.88, 2.06, -6.9, -3.2, -0.5], "optB88-vdW": [0.74, 1.95, -5.8, -2.3, 0.2], "RPBE": [0.71, 1.87, -4.9, -1.5, 0.9], "bonds_at_the_saddle": "C–C 2.19 Å", "log10_prefactor": 14.9}]}, "the_precursor_alone": {"about": "One dose and purge of the precursor on the clean face at 400 °C, in rev-vdW-DF2's simulation.", "gases_given_off_less_taken_up_per_nm2": {"Pt(CH2CHCH2)2(g)": -4.4, "CH3CHCH2(g)": 2.2, "H2(g)": 1.5, "C2H2(g)": 0.0093, "C2H4(g)": 0.0067}, "left_on_each_nm2": {"CH2CHCH*": 5.1, "SiCH2CHCH2*": 1.6, "Pt*": 0.095}, "one_of_its_routes": "PtSi(s) + Pt(CH2CHCH2)2(g) → Pt2Si(s) + CH3CHCH2(g) + CH2CHCH*", "steps": [{"step": "Pt(CH2CHCH2)2(g) → Pt(CH2CHCH2)2*", "values": "as above"}, {"step": "Pt(CH2CHCH2)2* → Pt(CH2CHCH2)* + CH2CHCH2*", "values": "as above"}, {"step": "Pt(CH2CHCH2)* → Pt* + CH2CHCH2*", "values": "as above"}, {"step": "CH2CHCH2* → CH2CHCH* + H*", "values": "as above"}, {"step": "CH2CHCH2* + H* → CH3CHCH2*", "values": "as above"}, {"step": "CH3CHCH2* → CH3CHCH2(g)", "values": "as above"}, {"step": "Pt* → Pt(s)", "values": "as above"}, {"step": "2 PtSi(s) → Pt2Si(s) + Si*", "reaction_energy_eV": {"rev-vdW-DF2": 0.81, "r²SCAN+rVV10": 0.72, "optB88-vdW": 0.77, "RPBE": 0.7}}, {"step": "Pt(s) + Si* → PtSi(s)", "reaction_energy_eV": {"rev-vdW-DF2": -1.54, "r²SCAN+rVV10": -1.6, "optB88-vdW": -1.52, "RPBE": -1.53}}]}, "by_thermodynamics": {"about": "Each reactant's most favourable overall reaction by itself or with the film, whatever its rate, among the calculated solids and this network's gases, by rev-vdW-DF2's free energy at 300 °C.", "Pt(CH2CHCH2)2": {"reaction": "PtSi(s) + Pt(CH2CHCH2)2(g) → Pt2Si(s) + 7/2 C(s) + 5/2 CH4(g)", "electronic energy, and free energy at 200, 300 and 400 °C with each gas at 1 bar, in eV": {"rev-vdW-DF2": [-4.88, -5.68, -5.83, -5.97], "r²SCAN+rVV10": [-5.2, -5.99, -6.15, -6.29], "optB88-vdW": [-4.94, -5.74, -5.89, -6.04], "RPBE": [-4.13, -4.93, -5.08, -5.23]}, "agreement": "The functionals agree on the sign at 300 °C, where they differ by up to 1.07 eV, or 19% of its mean size."}, "SiH2Cl2": {"reaction": "SiH2Cl2(g) → 1/2 Si(s) + 1/2 SiCl4(g) + H2(g)", "electronic energy, and free energy at 200, 300 and 400 °C with each gas at 1 bar, in eV": {"rev-vdW-DF2": [-0.11, -0.29, -0.31, -0.35], "r²SCAN+rVV10": [-0.09, -0.27, -0.3, -0.33], "optB88-vdW": [-0.08, -0.26, -0.29, -0.32], "RPBE": [0.05, -0.13, -0.16, -0.19]}, "agreement": "The functionals agree on the sign at 300 °C, where they differ by up to 0.15 eV, or 57% of its mean size."}}, "decomposition_in_the_gas": {"method": "Single points in Gaussian bases in our DFT code, on PBE0-D3(BJ) structures, for the single steps that a search with the learned potential OrbMol-v2 found likeliest. Saddles have transition-state theory's rates, and bonds that break without one a ceiling, from rejoining at every collision. The rates are for 10 Pa of the vapour in 100 Pa of N2, and are forward ones alone, so less is lost where the products rejoin. Surfaces, chains and routes of several steps aren't counted, and can be far faster. Against 5 measured rates of silanes' and aluminium alkyls' eliminations at high pressure, the rates were off by a mean factor of 18.1 in ωB97M-V, 19.8 in PBE0-D3(BJ) and 86.0 in r²SCAN-D4. As free-energy barriers, in ωB97M-V, 8 differences between them of over 0.2 eV (0.68 on average) were 29% off, and 100% had the right sign. So ωB97M-V missed our pass mark (tenfold, with differences under 50% off and 85% right in sign). No transition metal's rate was checked, nor the slowing at low pressure. These rates aren't in the simulation.", "Pt(CH2CHCH2)2": {"fastest_at_400_°C": "Pt(CH2CHCH2)2 → PtH(CH2CHCH2) + CH2CCH2", "log10 of a ceiling on the calculated channels' forward rate per second at 200, 300 and 400 °C": {"ωB97M-V": [-9.5, -4.4, -0.8], "PBE0-D3(BJ)": [-10.9, -5.5, -1.8], "r²SCAN-D4": [-9.6, -4.4, -0.8], "ωB97M(2)": [-11.7, -6.2, -2.3], "CCSD(T)": [-9.8, -4.7, -1.0]}}, "SiH2Cl2": {"fastest_at_400_°C": "SiH2Cl2 → SiHCl + HCl", "log10 of the calculated channels' forward rate per second at 200, 300 and 400 °C": {"ωB97M-V": [-18.9, -13.3, -9.4], "PBE0-D3(BJ)": [-17.4, -12.1, -8.4], "r²SCAN-D4": [-18.2, -12.7, -8.9], "ωB97M(2)": [-19.7, -14.0, -10.0], "CCSD(T)": [-19.3, -13.6, -9.7]}}}}, "simulated_growth": {"about": "Simulated every 25 °C. Growth is the metal's atoms a nm² in the last cycle, and counts from 0.15. It's unlimited, as in chemical vapour deposition, if it's over 30 or if a dose of the precursor by itself still deposits over a quarter as much after 200 to 1,900 s of it, on the shared steps, which lack any traps or routes that this cycle's add. That deposit may then still be changing, by tenfold or more. What one reactant deposits otherwise is named at about that share, and etching is a net loss of the metal. Such rates assume an endless supply of gas. Self-limited growth needn't be saturated, since the cycle may clear the residues that stop a reactant by itself. A window is where growth is self-limited, the metal's share of the deposit is within 9 at.% of the film's, the precursor doesn't go on depositing with its residues, and no foreign solid is named. One is named only if it's favoured at the end of every dose (in unlimited growth, of the precursor's), among the elements and the incomplete set of compounds, nearly all binary, that were calculated. The face also has to hold over one atom a nm² of each of its foreign elements, even if only in whole ligands, so a solid may be favoured within a window too. Of several, the one that gains most for each of its atoms is named, though another may be more stable. All four functionals put every checked deposition from a halide, a carbonyl or RuO4 too far uphill, by about half of its enthalpy's mean size, so a lack of growth, or etching, may be false even where they agree.", "doubt": "Any metal from the precursor by itself grows at this compound face's rates, though it would soon cover the face, so such growth may be false. The precursor's carbon has no sink in the model's main runs, so any that stays shuts the face, and limits the growth by assumption. A lack of deposition by the precursor alone, or a window's upper end, is therefore no sign that it's stable. In the other limit, if its carbon can also become graphite with no barrier, which may be too easy, the precursor alone first goes on depositing at 450 °C in rev-vdW-DF2. Only bare C atoms and chains become graphite, so any other fragments can jam the face, and delay that by over 100 K. Near or below the simulated amounts of Pt*, DFT's layers rebuild the face or react, so their saturation is unsure, and a real face may go on reacting.", "rev-vdW-DF2": {"outcomes": {"50 to 200 °C": "no growth of PtSi", "225 to 400 °C": "no growth of PtSi, with solid C favoured", "425 °C": "self-limited growth, off the film's composition, with solid C favoured", "450 to 650 °C": "unlimited growth, off the film's composition, with solid C favoured"}, "°C": [100, 150, 200, 250, 300, 350, 400], "Pt in a cycle": [0, 0, 0.0054, 0, 0.01, 0.029, 0.074], "Si in a cycle": [0, 0, 0, 0, 0, 0.0056, 0.035], "Pt from the precursor alone, with no sink for its carbon": [0, 0, 0, 0, 0, 0, 0.0081], "Pt from the precursor alone, if its residues can form solids, and its carbon graphite, with no barrier": [0, 0, 0, 0, 0, 0, 0.012], "still_changing_in_the_last_cycle": "400 to 425 °C", "C left in broken ligands by its first dose": [19, 20, 21, 22, 20, 20, 20], "at_400_°C_where_the_cycles_give_no_growth": {"left_on_each_nm2": {"Cl*": 5.1, "CH2CHCH*": 5.0}, "most_limiting_step": "SiH2Cl2* → SiHCl2* + H*, in the dose and purge of SiH2Cl2. Its barrier on the bare face is 0.33 eV. Made ten times faster both ways, it raises the growth a few cycles later from 0.068 to 0.19, the most of 22 tried that pile up no residue. Over the last 20 of 200 more cycles the mean growth is 0.21 with that haste, and 0.066 without."}}, "r²SCAN+rVV10": {"outcomes": {"50 to 250 °C": "no growth of PtSi", "275 to 450 °C": "no growth of PtSi, with solid C favoured", "475 to 650 °C": "unlimited growth, off the film's composition, with solid C favoured"}, "°C": [100, 150, 200, 250, 300, 350, 400], "Pt in a cycle": [0, 0, 0, 0, 0, 0.014, 0.025], "Si in a cycle": [0, 0, 0, 0.0094, 0, 0.0089, 0.011], "Pt from the precursor alone, with no sink for its carbon": [0, 0, 0, 0, 0, 0, 0], "Pt from the precursor alone, if its residues can form solids, and its carbon graphite, with no barrier": [0, 0, 0, 0, 0, 0, 0], "still_changing_in_the_last_cycle": "275 °C", "C left in broken ligands by its first dose": [20, 22, 22, 23, 22, 21, 21], "at_400_°C_where_the_cycles_give_no_growth": {"left_on_each_nm2": {"CH2CHCH*": 5.1, "Cl*": 5.1, "H*": 0.26}, "most_limiting_step": "SiCl2CH2CHCH2* + Cl* → SiCl3CH2CHCH2*, in the dose and purge of SiH2Cl2. Its barrier on the bare face is 2.15 eV. Made ten times faster both ways, it raises the growth a few cycles later from 0.025 to 0.05, the most of 23 tried that pile up no residue. Over the last 20 of 200 more cycles the mean growth is 0.042 with that haste, and 0.021 without."}}, "optB88-vdW": {"outcomes": {"50 to 225 °C": "no growth of PtSi", "250 to 425 °C": "no growth of PtSi, with solid C favoured", "450 °C": "self-limited growth, off the film's composition, with solid C favoured", "475 to 650 °C": "unlimited growth, off the film's composition, with solid C favoured"}, "°C": [100, 150, 200, 250, 300, 350, 400], "Pt in a cycle": [0, 0, 0, 0, 0.011, 0.027, 0.059], "Si in a cycle": [0, 0, 0, 0, 0, 0, 0.018], "Pt from the precursor alone, with no sink for its carbon": [0, 0, 0, 0, 0, 0, 0], "Pt from the precursor alone, if its residues can form solids, and its carbon graphite, with no barrier": [0, 0, 0, 0, 0, 0, 0], "still_changing_in_the_last_cycle": "50 and 450 °C", "C left in broken ligands by its first dose": [21, 22, 23, 22, 20, 20, 20], "at_400_°C_where_the_cycles_give_no_growth": {"left_on_each_nm2": {"Cl*": 5.1, "CH2CHCH*": 5.0, "H*": 0.065}, "most_limiting_step": "SiH2Cl2* → SiHCl2* + H*, in the dose and purge of SiH2Cl2. Its barrier on the bare face is 0.40 eV. Made ten times faster both ways, it raises the growth a few cycles later from 0.057 to 0.15, the most of 22 tried that pile up no residue. Over the last 20 of 200 more cycles the mean growth is 0.12 with that haste, and 0.035 without."}}, "RPBE": {"outcomes": {"50 to 225 °C": "no growth of PtSi", "250 to 450 °C": "no growth of PtSi, with solid C favoured", "475 to 650 °C": "unlimited growth, off the film's composition, with solid C favoured"}, "°C": [100, 150, 200, 250, 300, 350, 400], "Pt in a cycle": [0, 0, 0, 0, 0.0085, 0, 0.013], "Si in a cycle": [0, 0, 0, 0.008, 0.015, 0, 0], "Pt from the precursor alone, with no sink for its carbon": [0, 0, 0, 0, 0, 0, 0], "Pt from the precursor alone, if its residues can form solids, and its carbon graphite, with no barrier": [0, 0, 0, 0, 0, 0, 0], "still_changing_in_the_last_cycle": "325 and 475 °C", "C left in broken ligands by its first dose": [22, 23, 21, 19, 15, 15, 15], "at_400_°C_where_the_cycles_give_no_growth": {"left_on_each_nm2": {"CH2CHCH*": 5.0, "Cl*": 5.0}, "most_limiting_step": "None was confirmed. Making CH2CHCH* → CH2CHC* + H* ten times faster both ways raises the growth a few cycles later from 0.013 to 0.041, the most of 22 tried that pile up no residue, but that gain fades. Over the last 20 of 200 more cycles the mean growth is 0.011 with that haste, and 0.012 without. No other step was followed so long."}}, "rev-vdW-DF2, if every adsorbate crowds every other": {"50 to 300 °C": "no growth of PtSi", "325 to 500 °C": "no growth of PtSi, with solid C favoured", "525 to 550 °C": "self-limited growth, off the film's composition, with solid C favoured", "575 °C": "self-limited growth; a dose converts or removes nearly all of the main solid within reach, so the amounts may depend on that assumed depth", "600 to 650 °C": "unlimited growth, with solid C favoured"}, "rev-vdW-DF2, if a metal atom can join or leave the film with one halogen, as at a kink": {"50 to 200 °C": "no growth of PtSi", "225 to 400 °C": "no growth of PtSi, with solid C favoured", "425 °C": "self-limited growth, off the film's composition, with solid C favoured", "450 to 650 °C": "unlimited growth, off the film's composition, with solid C favoured"}}, "one_simulated_cycle": {"about": "Cycle 100 of rev-vdW-DF2's simulation at 425 °C, on each nm². Only the largest amounts are given.", "doses": [{"dose": "Pt(CH2CHCH2)2", "gases_given_off_less_taken_up": {"Pt(CH2CHCH2)2(g)": -0.42, "CH3CHCH2(g)": 0.24, "C2H2(g)": 0.18, "H2(g)": 0.14, "C2H4(g)": 0.054, "HCl(g)": 0.0078, "CH3(g)": 0.0054}, "left_after_its_purge": {"Pt*": 13, "Cl*": 5.1, "CH2CHCH*": 5.0}, "change_in_solids": {"Pt(s)": 0.3, "Pt2Si(s)": -0.12, "Pt3Si(s)": 0.12}}, {"dose": "SiH2Cl2", "gases_given_off_less_taken_up": {"C2H2(g)": 0.43, "C2H4(g)": 0.23, "HCl(g)": 0.17, "SiH2Cl2(g)": -0.098, "H2(g)": 0.047, "SiCl2(g)": 0.0061}, "left_after_its_purge": {"Pt*": 13, "Cl*": 5.1, "CH2CHCH*": 4.5, "CHC*": 0.11}, "change_in_solids": {"Pt(s)": -0.17, "Pt2Si(s)": 0.11}}]}, "simulated_window_up_to_400_°C": {"rev-vdW-DF2": "none", "r²SCAN+rVV10": "none", "optB88-vdW": "none", "RPBE": "none", "agreement": "No functional has one.", "rev-vdW-DF2, if every adsorbate crowds every other": "none", "rev-vdW-DF2, if a metal atom can join or leave the film with one halogen, as at a kink": "none"}}